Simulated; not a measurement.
{"formula": "Sr3Fe2RuO9", "space_group": "P-3m1", "property": "optical response and colour of a metal", "method": {"name": "r²SCAN+U (U = 2.5 eV on Fe)", "program": "dft", "known_error": "In our tests on 21 metals, its reflectance near 633 nm missed the measured one by 4 percentage points in the median, but by 19 to 28 in copper, TiN and AuAl₂, and in an earlier test by 38 in VN."}, "notes": ["The spectrum is that of independent particles, without local fields or spin–orbit coupling. The free electrons' damping isn't calculated, but taken as 0.1 eV. The transitions between bands are smeared by 0.1 eV, and their lifetimes, which would smooth peaks and dips, are left out.", "A reflectance is a flat surface's at normal incidence, and the colour is that of its mirror reflection in daylight. They and ε are means over polarisations. The film is free-standing and has that mean ε, and the sunlight is AM1.5G. The sphere is far smaller than the wavelength, and a value for a range is a mean over photon energy. The dip is the lowest clear local minimum from 390 to 750 nm, and its place is only rough.", "These are the figures of the magnetic order that is given, and can change much with that order. The plasma energy and colour can be far off if the moments are false.", "The remaining notes are on the crystal's structure and ground state.", "r²SCAN+U can choose the wrong magnetic order, or give one to a crystal that really has none."], "caution": "Some of these results are doubtful; see the notes after them.", "structure": {"cell": {"a": 5.513, "c": 6.772}, "sites": [["Sr", "1a", 0, 0, 0], ["Sr", "2d", "1/3", "2/3", 0.3293], ["Fe", "2d", "1/3", "2/3", 0.838], ["Ru", "1b", 0, 0, 0.5], ["O", "3e", 0.5, 0, 0], ["O", "6i", 0.1655, 0.8345, 0.665]], "relaxed_in": "r²SCAN+U (U = 2.5 eV on Fe)", "starting_structure": "a calculated one from the Alexandria database"}, "values": {"unscreened_plasma_energy_of_free_electrons_eV": null, "polarisation_of_plasmon_and_onset": "none, as they are those of the mean ε", "lowest_plasmon_eV": null, "interband_onset_eV": null, "reflectance_percent": {"450 nm": 24, "550 nm": 35, "633 nm": 24, "650 nm": 22}, "permittivity_at_633_nm": {"ε1": 8.1, "ε2": 2.0}, "dip_in_reflectance": {"wavelength_nm": 440, "reflectance_percent": 23}, "interband_ε2": {"0.5 eV": 12, "0.75 eV": 11, "1 eV": 4.6, "1.25 eV": 3.9, "1.5 eV": 3.2, "2 eV": 2.3, "3 eV": 5.2, "5 eV": 2.0}, "colour_CIELAB": {"L*": 62, "a*": -9, "b*": 9, "C*": 13}, "sunlight_absorbed_by_an_opaque_piece_percent": 74, "daylight_through_a_10_nm_film_percent": 51, "width_of_hyperbolic_range_eV": 0.0, "absorption_of_a_small_sphere_in_water_um2_per_um3": {"400 to 700 nm": 12, "700 to 1350 nm": 7.6}, "mean_interband_ε2_from_800_to_2500_nm": 6.6}, "ground_state": {"method": "r²SCAN+U", "program": "dft", "energy_above_hull_meV_per_atom": 17, "magnetic_order": "ferrimagnetic"}, "notes_on_the_results": {"notes": ["In this method it is a semimetal, whose few free carriers depend on how the Fermi level is smeared. Their plasma energy comes out about 1.3 eV (1.4 across c and 1.1 along c), which is too rough to count as a value, and the plasmon gets none either.", "Up to 8 eV, the mean ε₂ of the transitions between bands has local peaks of 9.1 at 2.3 eV, 7.2 at 3.4 eV and 4.6 at 6.2 eV. It is already over 1 at 0.3 eV, the lowest energy that is looked at, so no onset is given.", "Between 0.5 and 5 eV, a small sphere of it in water absorbs with its most prominent peak at 4.08 eV, where its cross-section for each volume is 56 μm² per μm³ and ε is −0.13 + 3.9i for the polarisation that absorbs most. The sphere's plasmon needs ε₁ near −3.5 and a small ε₂.", "From 0.80 eV to 1.04 eV, ε₁ is negative for one polarisation and positive for another, and that is the widest of several such stretches. But to count as hyperbolic it has to be larger in size than ε₂ in both, and no such range is 0.05 eV wide. Within that stretch it comes nearest at 0.96 eV, where ε is −1.8 + 6.9i across c and 4.5 + 4.0i along c.", "The remaining notes are on the crystal's structure and ground state.", "The crystal comes out as a metal with its U, which suits insulators: a U favours moments, and an order of charges or orbitals that would open a gap can be missed.", "The ground state leaves out spin–orbit coupling, which is strong on Ru, and can change or remove the moments, and with them the order and any gap."]}, "run_times": {"this_property": ["r²SCAN+U single point with independent-particle optics (15 atoms, 486 k-points, 88 empty bands, spin-polarised): 21 min on 16 vCPUs (AMD EPYC)."]}}